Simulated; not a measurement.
{"formula": "HgCd2Se3", "space_group": "Cc", "property": "point defect", "of": {"defect": "Li on Hg's site"}, "method": {"name": "HSE06 supercell at one k-point, with the atoms held where r²SCAN+rVV10 left them after a search in PBEsol, and corrected for its size", "program": "VASP 6.6.1, with our DFT code for the band gap and the permittivities, and pydefect 0.10.1 for the correction", "known_error": "Only two deep acceptors' levels were checked, which were 0.06 and 0.13 eV deeper than measured."}, "notes": ["Charges from +1 to −1 were calculated, in a supercell of 48 atoms whose images lie 11.4 Å apart. There, at one mean-value k-point, away from Γ, VASP relaxed eight defect structures with PBEsol, and then, with r²SCAN+rVV10, the best at each charge that the defect held. A relaxation stops, often at its first step in the second functional, once it is predicted to gain under 4 meV more in the first or 8 meV in the second, and that gain is counted. One that runs out of steps may have up to 50 meV left. The size correction (after Kumagai and Oba) uses a static permittivity of 12.6 to 13.7 by axis, from our DFT code's perturbation theory with r²SCAN. That functional gives this crystal a direct gap of only 0.48 eV, so the permittivity is a rough one, from a coarse k-mesh that avoids the points of high symmetry.", "A shallow level's depth isn't the hybrid's own, since the model takes its mass and permittivity from the study in r²SCAN.", "The remaining notes are on the crystal's structure and ground state.", "With spin–orbit coupling a gap in r²SCAN+rVV10 is usually too narrow, so it needn't be nearer the real one than the gap without."], "caution": "Some of these results are doubtful; see the notes after them.", "structure": {"cell": {"a": 7.488, "b": 12.97, "c": 7.495, "beta": 109.52}, "sites": [["Hg", "4a", 0, 0.0839, 0], ["Cd", "4a", 0.0005, 0.25, 0.5007], ["Cd", "4a", 0.4986, 0.083, 0.5007], ["Se", "4a", 0.3732, 0.4159, 0.1234], ["Se", "4a", 0.3744, 0.2486, 0.627], ["Se", "4a", 0.3773, 0.0836, 0.127]], "relaxed_in": "r²SCAN+rVV10", "starting_structure": "a calculated one from the Alexandria database"}, "values": {"host_band_gap_eV": 0.94, "stable_charges": [0, -1], "transition_levels": [{"charges": "0/-1", "above_valence_band_eV": 0.04, "below_conduction_band_eV": 0.9, "kind": "shallow acceptor"}]}, "ground_state": {"method": "r²SCAN+rVV10", "program": "our DFT code", "energy_above_hull_meV_per_atom": 12, "magnetic_order": "none"}, "notes_on_the_results": {"notes": ["VASP then ran HSE06 on three of the defect's structures and on the perfect cell, with the atoms held. Those are the states that were stable in r²SCAN or might become so, and the hybrid hasn't tested any other charge. The valence-band top is the perfect cell's highest level, moved by r²SCAN's step from its k-point to the true top, and the gap of 0.9 eV is HSE06's by our DFT code. These values leave out spin–orbit coupling, which narrows the ground state's gap by 0.10 eV.", "As the Fermi level rises through the gap, the defect's charge goes from 0 to −1. (0/−1) is shallow: no deeper state of its hole was found, and a hydrogen-like model with a calculated band mass of 0.46 free-electron masses binds it by roughly 0.037 eV. No positive state was found to be stable in the gap (though the crossing (+1/−1) lies only 0.03 eV inside the valence band).", "Counting from the valence-band top, the study from r²SCAN+rVV10's energies, in the same gap, has (0/−1) shallow, about 0.037 eV from the valence-band top by a hydrogen-like model.", "At a charge of −1, it has 4 Se at 2.54 Å, where Hg had 4 Se at 2.66 Å.", "In HSE06 some of the charge is in a band at a charge of 0, so that state is left out.", "These further numbers aren't settled. A state at a charge of 0 isn't counted, since some of the charge is in a band. If it is counted, then by HSE06's own states, at +1, 0 and −1, (0/−1) lies 0.14 eV above the valence-band top. The energy of so spread a hole depends on the cell. At its one k-point, the perfect crystal's highest filled level lies 0.08 eV below the valence-band top, and the hole gains up to 0.10 eV by exchange with itself.", "Places off the site weren't searched at a charge of −1, and so small an ion may lie lower at one. Only the nearest neighbours are listed, so longer bonds may be left out.", "The remaining notes are on the crystal's structure and ground state.", "In r²SCAN+rVV10, a gap as narrow as this crystal's is often half the real one, or less."]}, "run_times": {"this_property": ["Our DFT code, r²SCAN single point, 2 runs (12 atoms): 16 s (3×3×3 k-mesh) and 46 s (5×5×5 k-mesh) on 4 vCPUs (AMD EPYC).", "Our DFT code, r²SCAN single point with band energies (12 atoms, 84 k-points, bands at 136 k-points): 34 s on 16 vCPUs (AMD EPYC).", "Our DFT code, r²SCAN single point with band energies, 2 runs (12 atoms): 28 s (63 k-points, bands at 4 k-points) and 34 s (84 k-points, bands at 5 k-points) on 4 vCPUs (AMD EPYC).", "Our DFT code, HSE06 single point (12 atoms, 60 k-points): 2.1 min on 32 vCPUs (AMD EPYC).", "Our DFT code, r²SCAN DFPT permittivity and Born charges with their ground state (12 atoms, 3×3×3 k-mesh): 4.6 min on 16 vCPUs (AMD EPYC).", "Our DFT code, r²SCAN DFPT Γ-point phonons with their ground state (12 atoms, 3×3×3 k-mesh): 34 min on 16 vCPUs (AMD EPYC).", "pydefect, finite-size charge corrections, 9 runs: 2 to 3 s each on 4 vCPUs, summing to 20 s.", "Its runs, timed or not, include those on the perfect crystal, and the semilocal search for the defect's structures."]}}